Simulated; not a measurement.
{"formula": "La(OH)Se", "space_group": "P2_1/m", "property": "refractive index and optical absorption", "method": {"name": "r²SCAN by independent particles, moved to HSE06's gap, without excitons, local fields, phonons or spin–orbit coupling", "program": "dft", "known_error": "In our tests on 54 crystals with direct gaps over 1.2 eV, it missed the refractive index measured below the gap by 3% on average, while Abbe numbers were about a quarter too high, and absorption near the edge was often only half the measured."}, "notes": ["r²SCAN misplaces the f levels of La, so the transitions from or to them are unreliable.", "The onsets share the error of HSE06's gap. In our tests on 150 semiconductors to which it gave 1 to 4 eV, HSE06 missed the measured gap by 0.3 eV on average, and was up to about 1 eV too narrow in ionic ones.", "Coordinates of k are in the reciprocal axes of the conventional cell.", "The remaining notes are on the crystal's structure and ground state.", "The gap in r²SCAN is typically 20 to 30% too narrow, by our tests."], "caution": "Some of these results are doubtful; see the notes after them.", "structure": {"cell": {"a": 5.978, "b": 4.265, "c": 6.804, "beta": 114.19}, "sites": [["La", "2e", 0.1505, 0.25, 0.2825], ["O", "2e", 0.8276, 0.25, 0.9072], ["H", "2e", 0.6621, 0.25, 0.9001], ["Se", "2e", 0.6882, 0.25, 0.3575]], "relaxed_in": "r²SCAN", "starting_structure": "a calculated one, made by putting other elements into a structure from the Materials Project or the Crystallography Open Database and relaxing it with the learned potential PET-OMat"}, "values": {"refractive_index_at_long_wavelengths": 2.21, "electronic_permittivity": 4.87, "refractive_index_at_589_nm": 2.32, "refractive_index_at_589_nm_by_polarisation": {"perpendicular to the ab plane": 2.21, "along b": 2.24, "along a": 2.5}, "birefringence_at_long_wavelengths": 0.233, "birefringence_at_589_nm": 0.292, "abbe_number": 14, "onset_of_direct_absorption_at_1_per_μm_eV": 3.63, "onset_above_band_gap_eV": 0.33, "onset_of_direct_absorption_at_10_per_μm_eV": 3.9, "direct_absorption_at_589_nm_per_μm": 0, "efficiency_of_an_ideal_solar_cell_0.5_μm_thick_by_direct_absorption_percent": 0.7}, "ground_state": {"method": "r²SCAN", "program": "dft", "energy_above_hull_meV_per_atom": 0, "magnetic_order": "none"}, "notes_on_the_results": {"notes": ["Every transition is moved up by 0.52 eV, which makes the least direct gap 3.62 eV, as in HSE06. The band gap in HSE06 is 3.29 eV, and without phonons nothing is absorbed between the two.", "The transition across r²SCAN's least direct gap, at a point near k = (0, 0.26, 0), is weak: its Kane energy 2|p|²/m is 0.55 eV, as a mean over polarisations. That is summed over the 2 transitions within about 0.03 eV of the lowest. The first transition at that point whose mean Kane energy is 1 eV or more lies 2.20 eV higher.", "Some polarisation reaches 1 per μm at 3.62 eV, and at 3.93 eV all of them do, a spread of 0.32 eV. The first polarisation lies along b and the last perpendicular to the ab plane, 90° apart.", "Up to 11 eV, the mean ε₂, smoothed by 0.1 eV, has peaks of 6.3 at 4.3 eV, 6.1 at 6.2 eV and 6.0 at 7.6 eV.", "Spin–orbit coupling, which is left out, narrows the least direct gap by 0.11 eV, and may move the onsets by as much."]}, "run_times": {"this_property": ["HSE06 single point with band energies (8 atoms, 64 k-points, bands at 2 k-points): 9 s on 16 vCPUs (AMD EPYC).", "r²SCAN single point with independent-particle optics (8 atoms, 96 k-points, 24-point k-mesh for the optics, 90 bands, k·p interpolation between the k-points): 34 s on 4 vCPUs (AMD EPYC).", "r²SCAN single point with independent-particle optics (8 atoms, 96 k-points, 1 k-point for the optics, 40 empty bands): 12 s on 4 vCPUs (AMD EPYC).", "Together these used 5.5 vCPU-minutes."]}}